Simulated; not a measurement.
{"formula": "MgPdCuSi", "space_group": "F-43m", "property": "orbital make-up of the electronic states", "method": {"name": "r²SCAN, with Löwdin's projections of the states", "program": "our DFT code", "known_error": "In our tests on 61 crystals, our DFT code and VASP agreed within 0.05 eV on a centre and 1 point on a share nine times in ten, but another choice of orbitals often changes a share by 10 to 60% of itself, and typically moves a centre by 0.1 eV, or by 0.3 for an early metal's d and 0.7 for a metal's p."}, "notes": ["Our DFT code projects the states on free atoms' orbitals, made orthogonal by Löwdin's method, and our own script averages over energy, so counts and shares are approximate.", "A shell's centre is the mean energy of the middle 80% of its filled states, over all its element's atoms, and its marks are the means around their 10% and 90% points. Its count includes its share of the bonds, so a formally empty shell has one too.", "Energies are from the Fermi level, and states are counted down to −12 eV, or −17 for Si 3p. A shell may have gaps between its marks, so its centre is a mean and needn't be a level. Weight in a distant band can pull a mark far out, and the centre too.", "Densities of states are of both spins, and are converged to about 5%, except beside narrow peaks and in dips. Those at the Fermi level are averaged over about 0.1 eV, so beside a steep edge they take in its tail.", "The rest of the states lies in shells that aren't named, such as most elements' outer s, or in no orbital, as between the atoms. Most metals' empty p shells aren't projected on, so their neighbours' counts and shares take in part of that weight."], "structure": {"cell": {"a": 6.046}, "sites": [["Mg", "4a", 0, 0, 0], ["Pd", "4c", 0.25, 0.25, 0.25], ["Cu", "4d", 0.75, 0.75, 0.75], ["Si", "4b", 0.5, 0.5, 0.5]], "relaxed_in": "r²SCAN", "starting_structure": "a calculated one from the Open Quantum Materials Database"}, "values": {"filled_shells": {"Pd 4d": {"electrons_per_atom": 9.5, "centre_eV": -4.01, "lower_mark_eV": -5.8, "upper_mark_eV": -2.1}, "Cu 3d": {"electrons_per_atom": 9.8, "centre_eV": -3.68, "lower_mark_eV": -4.8, "upper_mark_eV": -2.7}, "Si 3p": {"electrons_per_atom": 3.6, "centre_eV": -4.01, "lower_mark_eV": -6.8, "upper_mark_eV": -0.7}}, "states_at_the_fermi_level_per_eV_per_atom": 0.25, "mean_states_per_eV_per_atom_in_ranges_from_the_fermi_level": {"−1.5 to 0 eV": 0.35, "−0.3 to 0 eV": 0.27, "0 to 0.3 eV": 0.24, "0 to 1.5 eV": 0.17}, "shares_at_the_fermi_level_percent": {"Si 3p": 46, "Pd 4d": 18, "Cu 3d": 8, "the rest": 28}, "states_at_the_fermi_level_per_eV_per_atom_of_its_element": {"Pd 4d": 0.18, "Cu 3d": 0.078, "Si 3p": 0.45}}, "ground_state": {"method": "r²SCAN", "program": "our DFT code", "energy_above_hull_meV_per_atom": 117, "magnetic_order": "none"}, "notes_on_the_results": {"notes": ["Within 1.5 eV of the Fermi level the density of states, per eV and atom and averaged over about 0.1 eV, is highest (0.50) at the lower end of that range. Within 1.5 eV of the Fermi level it is lowest (0.10) at +1.15 eV."]}, "run_times": {"this_property": ["Our DFT code, r²SCAN single point with density of states (4 atoms, 10×10×10 k-mesh, 19×19×19 k-mesh for the density of states): 17 s on 4 vCPUs (AMD EPYC)."]}}